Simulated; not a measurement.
{"formula": "CeAsSe", "space_group": "Pnma", "property": "electric field gradients and quadrupole couplings", "method": {"name": "r²SCAN", "program": "dft", "known_error": "In our tests on 74 crystals, none a known magnet or with a U, 83 quadrupole couplings lay typically 10% from the measured ones, but small ones can be far off, and in four salts with nearly degenerate d orbitals Fe's Mössbauer splittings were mostly 1.6 to 3 times too large."}, "notes": ["The gradients are for atoms at rest. Vzz is the tensor's principal value of largest size. A coupling is the size of eQVzz/h, for the isotope's tabulated quadrupole moment Q (Stone, IAEA, INDC(NDS)-0833, 2021). A site's number counts its element's sites in the structure's order.", "Spin–orbit coupling is left out, which can move the gradients at and beside Ce. In our tests it moved some heavy elements' by next to nothing, and Bi's in Bi₂Se₃ by over half.", "The gradients are those of the magnetic state, whose order, uneven filling of the orbitals or slight distortion can give a site a gradient or an asymmetry that the structure's symmetry forbids. Where it makes a site's atoms differ, the largest is given. An NQR line leaves out the hyperfine field of that order, which would split it.", "The remaining notes are on the crystal's structure and ground state.", "r²SCAN leaves the 4f electron of trivalent Ce at the Fermi level, which can make an insulator a metal. A partly filled 4f shell has several states in r²SCAN, and a calculation can end in one that is up to 0.1 eV per atom above the lowest.", "r²SCAN can give a metal moments that are too large, or that the real one lacks, and can choose the wrong order."], "caution": "Some of these results are doubtful; see the notes after them.", "structure": {"cell": {"a": 5.815, "b": 5.791, "c": 17.806}, "sites": [["Ce", "4c", 0.0103, 0.25, 0.1374], ["Ce", "4c", 0.4884, 0.25, 0.856], ["As", "8d", 0.2139, 0.0335, 0.5018], ["Se", "4c", 0.008, 0.25, 0.3126], ["Se", "4c", 0.4915, 0.25, 0.6825]], "relaxed_in": "r²SCAN", "starting_structure": "a measured one from the Crystallography Open Database"}, "values": {"sites": {"Ce1": {"Vzz_1e21_V_per_m2": null}, "Ce2": {"Vzz_1e21_V_per_m2": null}, "As": {"Vzz_1e21_V_per_m2": -29.9, "asymmetry": 0.32, "Vzz_axis": "along c", "isotope": "75As", "quadrupole_coupling_size_MHz": 225, "highest_NQR_line_MHz": 114}, "Se1": {"Vzz_1e21_V_per_m2": -3.08, "asymmetry": 0.55}, "Se2": {"Vzz_1e21_V_per_m2": -2.94, "asymmetry": 0.11}}}, "ground_state": {"method": "r²SCAN", "program": "dft", "energy_above_hull_meV_per_atom": 0, "magnetic_order": "ferromagnetic", "kind_of_order_is_decided_in_this_method": false}, "notes_on_the_results": {"notes": ["In 10²¹ V/m², Vzz comes out as +4.87 (asymmetry 0.23) at Ce1 and +3.65 (asymmetry 0.16) at Ce2. That isn't given as a value, since the f shell may be partly filled, and this calculation can't be relied on for which of its orbitals are filled.", "By Löwdin's projections, As's p orbital along the axis of Vzz holds 1.44 electrons, and the two across it 1.00 each on average. These counts move charge from anions to cations, so they compare only between sites with like neighbours, and to about 0.03 electron. In our tests such counts followed large changes of a gradient, but not always those of about 10%.", "At Se1 and Se2, a coarser mesh of k-points may change the gradient by up to a quarter, or by 0.04 × 10²¹ V/m² where it is small.", "The remaining notes are on the crystal's structure and ground state.", "The magnetic order is undecided, since the lowest states are too close to rank with confidence."]}, "run_times": {"this_property": ["r²SCAN single point with electric field gradients, with its SCF unconverged, 3 runs (24 atoms, spin-polarised): from 15 min (324 k-points) to 34 min (144 k-points) on 16 vCPUs, summing to 67 min.", "r²SCAN single point with electric field gradients, 2 runs (24 atoms, spin-polarised): 34 min (324 k-points) and 37 min (144 k-points) on 32 vCPUs (Intel Xeon).", "r²SCAN single point, with its SCF unconverged (24 atoms, 144 k-points, spin-polarised): 9.4 min on 16 vCPUs (AMD EPYC).", "r²SCAN single point (24 atoms, 144 k-points, spin-polarised): 44 min on 32 vCPUs (Intel Xeon).", "Together these used 82 vCPU-hours."]}}